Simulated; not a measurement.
{"formula": "Zr2FePtSb2", "space_group": "I-42d", "property": "effective masses", "method": {"name": "r²SCAN without spin–orbit coupling or phonons, as the bare bands' conductivity masses, averaged over each edge's carriers at 300 K", "program": "The DFT code and BoltzTraP2 26.3.1", "known_error": "We have no test on the edges of a gap that may lie between d levels, whose masses depend strongly on the functional."}, "notes": ["A carrier's mass is the harmonic mean over directions.", "The distance to the next band is the least at one k-point, among the states within 0.1 eV of the edge.", "Spin–orbit coupling splits a degenerate valence top, and can make the holes' density-of-states mass lighter.", "Coordinates of k are in the reciprocal axes of the conventional cell.", "The remaining notes are on the crystal's structure and ground state.", "The gap in r²SCAN is typically 20 to 30% too narrow, by our tests."], "structure": {"cell": {"a": 6.256, "c": 12.384}, "sites": [["Zr", "8d", 0.2398, 0.25, 0.125], ["Fe", "4a", 0, 0, 0], ["Pt", "4b", 0, 0, 0.5], ["Sb", "8d", 0.7682, 0.25, 0.125]], "relaxed_in": "r²SCAN", "starting_structure": "a calculated one from the Open Quantum Materials Database"}, "values": {"electron_mass_mₑ": 2.1, "electron_masses_by_direction_mₑ": {"in the ab plane": 2.1, "along c": 2.1}, "electron_density_of_states_mass_mₑ": 3.9, "effective_density_of_conduction_states_at_300_K_per_cm3": 1.9e+20, "conduction_bottom_at": "near k = (0, 0, 0.93)", "distance_to_the_next_conduction_band_eV": 0.0, "hole_mass_mₑ": 1.6, "hole_masses_by_direction_mₑ": {"in the ab plane": 1.2, "along c": 6.5}, "hole_density_of_states_mass_mₑ": 4.4, "effective_density_of_valence_states_at_300_K_per_cm3": 2.3e+20, "valence_top_at": "zone-boundary point k = (0.5, 0.5, 0)", "distance_to_the_next_valence_band_eV": 0.0}, "ground_state": {"method": "r²SCAN", "program": "dft", "energy_above_hull_meV_per_atom": 0, "magnetic_order": "none"}, "notes_on_the_results": {"notes": ["Two bands meet at the valence top."]}, "run_times": {"this_property": ["r²SCAN single point with band energies, 2 runs (12 atoms, 36 k-points): 10 s (bands at 1 k-point) and 19 s (bands at 30 k-points) on 4 vCPUs (AMD EPYC).", "r²SCAN single point with band energies, 4 runs (12 atoms, 36 k-points): from 27 s (bands at 249 k-points) to 34 s (bands at 320 k-points) on 16 vCPUs (AMD EPYC), summing to 1.9 min.", "BoltzTraP2, band interpolation and Boltzmann transport (12 atoms, 10 bands, 429 irreducible k-points): 8 s on 4 vCPUs (Intel Xeon).", "Together these used 33 vCPU-minutes."]}}